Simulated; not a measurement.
{"formula": "TiV5Pd2", "space_group": "P-4m2", "property": "Bader charges", "method": {"name": "r²SCAN, with Bader's analysis of the density", "program": "our DFT code", "known_error": "In our tests on over 100 crystals, our DFT code's and VASP's mean charges of an element differed by 0.01 e in the median, and by about 0.3 e at most, in perchlorates, where our DFT code's match a calculation with all the electrons."}, "notes": ["Sites are numbered by element in the order of the structure's list, and are given only where an element's atoms differ by 0.05 e or more.", "A Bader charge is not an oxidation state: in a salt it's usually smaller, and in an alloy it also counts how the atoms share the space.", "Our own script averages the atoms' charges, and gives any maximum of the density on a bond between two like atoms of a non-metal or metalloid to those atoms.", "Electrons between the atoms, as in an electride, count as an atom's unless the density has a maximum there.", "The remaining notes are on the crystal's structure and ground state.", "r²SCAN can give a metal moments that are too large, or that the real one lacks, and can choose the wrong order."], "structure": {"cell": {"a": 4.833, "c": 4.85}, "sites": [["Ti", "1a", 0, 0, 0], ["V", "1d", 0, 0, 0.5], ["V", "4k", 0.2496, 0.5, 0.2557], ["Pd", "2g", 0, 0.5, 0.7528]], "relaxed_in": "r²SCAN", "starting_structure": "a calculated one from the Open Quantum Materials Database"}, "values": {"mean_charges_e": {"Ti": 1.11, "V": 0.54, "Pd": -1.92}, "charges_of_unlike_sites_e": {"V1": 0.46, "V2": 0.57}, "mean_basin_volumes_Å3": {"Ti": 10.4, "V": 12.2, "Pd": 21.0}}, "ground_state": {"method": "r²SCAN", "program": "our DFT code", "energy_above_hull_meV_per_atom": 59, "magnetic_order": "antiferromagnetic"}, "run_times": {"this_property": ["Our DFT code, r²SCAN single point with Bader charges (8 atoms, 700 k-points, spin-polarised): 91 s on 16 vCPUs (AMD EPYC)."]}}